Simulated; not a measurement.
{"material": "amorphous Ti₀.₇Al₀.₃O₁.₁₃N₀.₄₈ on GaN", "family": "amorphous insulators on GaN and silicon carbide", "design": {"channel": "GaN", "host": "Ti", "guest": "Al", "share": 0.3, "nitrogen": 0.3}, "what": "one cell of amorphous Ti₀.₇Al₀.₃O₁.₁₃N₀.₄₈", "formula": "Al13Ti30N21O48", "method": "Quenched from the melt with the learned potential PET-MAD, which also gave the vibrations, and relaxed with its cell in r²SCAN (our DFT code). The gap with vibrations is from one snapshot, so its difference from the gap at rest is noisy. A gap is at Γ. It passes over one filled level for every 20 anions, and up to as many empty ones that are spread over fewer than ten atoms. The optical permittivity is from r²SCAN in VASP.", "check_against_measurements": {"summary": "Barriers for holes were compared with 18 photoemission values from three groups, mostly of simple oxides on GaN. A change of insulator within one group's values was 0.63 eV off, against 1.03 eV for predicting no change, but among the metal oxides alone it was hardly better than predicting no change. Barriers for electrons failed the same check (1.6 eV off, no better than no change), and oxynitrides, the interface's own dipole and the other properties are unchecked.", "properties": {"barrier for holes": {"bar": "missed, with an error in a change of 0.63 eV, where 0.5 was allowed and predicting no change gives 1.03", "least_change_taken_as_resolved": "0.65 eV"}}, "failed": {"barrier for electrons": "an error in a change of 1.63 eV, against a bar of 0.50 and 1.60 for predicting no change"}}, "known_limit": "Against 12 measured cases on GaN and SiC, ten of this method's conduction edges were within about 0.8 eV, as often high as low. MgO's was about 3 eV too low, and that of an oxide of Al and Ti 1.5 eV too high. So a change in the barrier for electrons between insulators was no better than predicting none.", "caveats": ["By our own rule, a cell is partly crystallised if its cations' strongest Bragg peak is over half a perfect crystal's. Glassy ones have 0.15 to 0.4 of it, and some lie between.", "The hybrid's gaps of these glasses can miss those of real films by about 2 eV either way. Silica's is 9.9 eV against a measured 8.9 (Afanas'ev and Stesmans, 2000), and MgO's barriers on GaN are 2.3 eV for holes and 0.1 for electrons, against a measured 1.2 and 2.8 (Supardan and colleagues, 2019)."], "quench_ps": 14.4, "partly_crystallised": false, "gap_ev": {"r2scan": 2.503, "hse06": 3.444, "dielectric_dependent_pbe0": 3.712, "dielectric_dependent_pbe0_with_vibrations": 3.583}, "cations": {"Al": {"anions_around": 4.308, "median_bond_angstrom": 1.809}, "Ti": {"anions_around": 5.433, "median_bond_angstrom": 1.989}}, "largest_force_left_ev_angstrom": 0.039, "structure_from_learned_potential": {"lattice_angstrom": [[11.045, 0.0, 0.0], [0.0, 11.045, 0.0], [0.0, 0.0, 11.045]], "sites_fractional": [["Ti", 0.7831, 0.9265, 0.6328], ["Al", 0.1191, 0.5769, 0.5295], ["O", 0.4692, 0.4891, 0.3442], ["Ti", 0.9039, 0.7003, 0.6623], ["N", 0.7381, 0.1043, 0.6752], ["O", 0.3763, 0.04, 0.2274], ["Ti", 0.3408, 0.5048, 0.598], ["Ti", 0.2615, 0.9976, 0.1112], ["Ti", 0.6378, 0.4892, 0.0176], ["O", 0.5816, 0.2817, 0.6261], ["Ti", 0.39, 0.4472, 0.1799], ["N", 0.8002, 0.472, 0.0341], ["N", 0.1726, 0.7161, 0.2435], ["O", 0.6006, 0.4469, 0.8366], ["N", 0.512, 0.9837, 0.8362], ["O", 0.1341, 0.2582, 0.8792], ["O", 0.3766, 0.351, 0.5329], ["N", 0.9671, 0.9699, 0.9411], ["O", 0.5391, 0.6388, 0.9454], ["Ti", 0.4739, 0.1692, 0.2152], ["N", 0.8003, 0.7739, 0.5401], ["N", 0.8393, 0.5541, 0.5843], ["N", 0.6527, 0.6111, 0.1562], ["Ti", 0.3226, 0.6654, 0.3276], ["O", 0.4419, 0.0952, 0.5788], ["Ti", 0.3145, 0.8107, 0.5432], ["N", 0.1798, 0.9945, 0.7716], ["O", 0.0251, 0.5469, 0.4072], ["O", 0.2075, 0.2084, 0.6273], ["Ti", 0.2952, 0.8988, 0.8524], ["O", 0.7705, 0.126, 0.4518], ["Ti", 0.5747, 0.8465, 0.4032], ["Ti", 0.5436, 0.3727, 0.4673], ["Al", 0.6568, 0.3098, 0.769], ["O", 0.2073, 0.5986, 0.9881], ["Ti", 0.3775, 0.2223, 0.6436], ["Ti", 0.1822, 0.3094, 0.2316], ["Ti", 0.0473, 0.8965, 0.8034], ["O", 0.3022, 0.8428, 0.0336], ["Al", 0.2604, 0.7018, 0.0937], ["Al", 0.0519, 0.8328, 0.258], ["Ti", 0.6167, 0.1152, 0.5428], ["O", 0.0963, 0.9455, 0.1541], ["O", 0.2236, 0.4892, 0.2724], ["O", 0.0134, 0.4764, 0.8588], ["O", 0.8756, 0.056, 0.1891], ["Al", 0.6139, 0.5561, 0.3088], ["O", 0.9821, 0.1921, 0.7417], ["N", 0.6211, 0.6878, 0.408], ["Ti", 0.8638, 0.4615, 0.4441], ["Al", 0.5281, 0.7055, 0.0948], ["O", 0.3535, 0.5389, 0.7573], ["N", 0.3773, 0.8194, 0.7078], ["O", 0.5502, 0.8586, 0.1234], ["Al", 0.1374, 0.1522, 0.7587], ["Al", 0.7758, 0.1445, 0.2888], ["O", 0.0578, 0.6819, 0.627], ["Ti", 0.2538, 0.2312, 0.9904], ["Ti", 0.8269, 0.6248, 0.1366], ["N", 0.1576, 0.1676, 0.1183], ["Al", 0.107, 0.29, 0.5266], ["O", 0.135, 0.2662, 0.3744], ["N", 0.7296, 0.8812, 0.7828], ["O", 0.9252, 0.2475, 0.0175], ["N", 0.7162, 0.8983, 0.3133], ["O", 0.5179, 0.5213, 0.5973], ["O", 0.0151, 0.1197, 0.5272], ["O", 0.6087, 0.2004, 0.8743], ["Ti", 0.0656, 0.6228, 0.9199], ["N", 0.9543, 0.9138, 0.6555], ["Ti", 0.6765, 0.6179, 0.5505], ["Al", 0.4584, 0.1298, 0.9075], ["N", 0.3033, 0.0564, 0.9595], ["O", 0.9399, 0.3312, 0.5273], ["O", 0.1945, 0.9105, 0.5171], ["O", 0.3755, 0.2297, 0.8097], ["O", 0.4488, 0.195, 0.0557], ["Ti", 0.9917, 0.0781, 0.0794], ["O", 0.8251, 0.2886, 0.2616], ["Al", 0.8866, 0.3657, 0.1403], ["Al", 0.0471, 0.9625, 0.5247], ["O", 0.5577, 0.2243, 0.3979], ["Ti", 0.5408, 0.8633, 0.7128], ["N", 0.2752, 0.6374, 0.506], ["Ti", 0.6869, 0.9383, 0.1527], ["O", 0.6374, 0.1031, 0.207], ["O", 0.733, 0.0004, 0.9886], ["N", 0.6906, 0.4598, 0.4282], ["O", 0.3605, 0.2913, 0.2624], ["Ti", 0.6716, 0.0438, 0.8413], ["O", 0.1662, 0.436, 0.5834], ["O", 0.8729, 0.5152, 0.2575], ["Ti", 0.0631, 0.5601, 0.2406], ["O", 0.9206, 0.734, 0.2636], ["O", 0.1586, 0.7809, 0.8564], ["O", 0.9861, 0.9012, 0.3905], ["N", 0.6016, 0.9321, 0.5579], ["Ti", 0.8819, 0.1866, 0.601], ["O", 0.8134, 0.3302, 0.771], ["N", 0.3996, 0.8068, 0.3908], ["Al", 0.8441, 0.8171, 0.3816], ["O", 0.6077, 0.694, 0.7041], ["O", 0.7896, 0.7943, 0.074], ["Ti", 0.8321, 0.8624, 0.9311], ["O", 0.0456, 0.402, 0.168], ["O", 0.9946, 0.6322, 0.0717], ["N", 0.3957, 0.633, 0.1658], ["Ti", 0.5126, 0.5795, 0.7851], ["O", 0.5383, 0.4024, 0.1184], ["O", 0.9267, 0.7355, 0.84], ["Ti", 0.9508, 0.3223, 0.8651], ["O", 0.2845, 0.3781, 0.067]]}, "structure_after_r2scan": {"lattice_angstrom": [[11.273, -0.066, 0.048], [-0.066, 11.032, -0.252], [0.048, -0.252, 10.808]], "sites_fractional": [["Ti", 0.7826, 0.9272, 0.6322], ["Al", 0.123, 0.5746, 0.5268], ["O", 0.4757, 0.4753, 0.334], ["Ti", 0.9049, 0.6996, 0.6588], ["N", 0.733, 0.1011, 0.6773], ["O", 0.3678, 0.0372, 0.2331], ["Ti", 0.3412, 0.5074, 0.5948], ["Ti", 0.2587, 0.0077, 0.1124], ["Ti", 0.6444, 0.4869, 0.0083], ["O", 0.5836, 0.284, 0.626], ["Ti", 0.3913, 0.4415, 0.1701], ["N", 0.8039, 0.4588, 0.0262], ["N", 0.1732, 0.7156, 0.2378], ["O", 0.6111, 0.4582, 0.8268], ["N", 0.5226, 0.9973, 0.8347], ["O", 0.1186, 0.258, 0.862], ["O", 0.3799, 0.3496, 0.5355], ["N", 0.959, 0.9658, 0.9476], ["O", 0.5452, 0.6502, 0.9451], ["Ti", 0.476, 0.1616, 0.2311], ["N", 0.7989, 0.7658, 0.5365], ["N", 0.8358, 0.5517, 0.5825], ["N", 0.6579, 0.6038, 0.1537], ["Ti", 0.3184, 0.6652, 0.3221], ["O", 0.4406, 0.0978, 0.5865], ["Ti", 0.311, 0.8157, 0.5411], ["N", 0.1662, 0.9993, 0.7745], ["O", 0.0265, 0.5431, 0.4044], ["O", 0.2096, 0.2175, 0.6321], ["Ti", 0.2837, 0.905, 0.85], ["O", 0.7737, 0.1417, 0.4632], ["Ti", 0.5714, 0.8396, 0.3819], ["Ti", 0.5461, 0.3743, 0.4703], ["Al", 0.6588, 0.3153, 0.7659], ["O", 0.2027, 0.5995, 0.9795], ["Ti", 0.3738, 0.227, 0.6508], ["Ti", 0.1855, 0.3065, 0.226], ["Ti", 0.0409, 0.8947, 0.8052], ["O", 0.2991, 0.8486, 0.0303], ["Al", 0.2653, 0.7041, 0.0857], ["Al", 0.0565, 0.8336, 0.2572], ["Ti", 0.6124, 0.1127, 0.5446], ["O", 0.0971, 0.9474, 0.1567], ["O", 0.2271, 0.4896, 0.2666], ["O", 0.0096, 0.4723, 0.8523], ["O", 0.8773, 0.0602, 0.1988], ["Al", 0.6147, 0.548, 0.3052], ["O", 0.9522, 0.1735, 0.7664], ["N", 0.6109, 0.6861, 0.4051], ["Ti", 0.8649, 0.4528, 0.4373], ["Al", 0.534, 0.7014, 0.1045], ["O", 0.3595, 0.5479, 0.7574], ["N", 0.3752, 0.835, 0.7077], ["O", 0.5539, 0.8475, 0.1764], ["Al", 0.1059, 0.1448, 0.731], ["Al", 0.7815, 0.1522, 0.299], ["O", 0.0575, 0.6735, 0.6331], ["Ti", 0.2386, 0.2284, 0.9655], ["Ti", 0.8312, 0.6236, 0.1339], ["N", 0.153, 0.166, 0.1076], ["Al", 0.1079, 0.2882, 0.5246], ["O", 0.1355, 0.2584, 0.3685], ["N", 0.7287, 0.8841, 0.7822], ["O", 0.9229, 0.2444, 0.023], ["N", 0.7307, 0.8974, 0.3241], ["O", 0.5191, 0.5214, 0.5927], ["O", 0.0271, 0.1246, 0.5628], ["O", 0.6177, 0.2132, 0.8775], ["Ti", 0.0641, 0.6212, 0.9111], ["N", 0.9503, 0.9056, 0.6548], ["Ti", 0.6792, 0.6206, 0.5464], ["Al", 0.4656, 0.1407, 0.9145], ["N", 0.3116, 0.0651, 0.9587], ["O", 0.9459, 0.3309, 0.5269], ["O", 0.1898, 0.9104, 0.5166], ["O", 0.3808, 0.241, 0.8229], ["O", 0.4895, 0.1731, 0.0729], ["Ti", 0.9927, 0.0744, 0.0857], ["O", 0.8337, 0.2973, 0.2768], ["Al", 0.8887, 0.3668, 0.1452], ["Al", 0.0472, 0.9652, 0.5307], ["O", 0.5527, 0.2192, 0.4017], ["Ti", 0.5386, 0.8734, 0.7083], ["N", 0.2755, 0.6391, 0.5045], ["Ti", 0.6938, 0.9372, 0.1688], ["O", 0.6447, 0.0962, 0.229], ["O", 0.7294, 0.9955, 0.9987], ["N", 0.6908, 0.4589, 0.4243], ["O", 0.3586, 0.2876, 0.2539], ["Ti", 0.677, 0.0515, 0.8496], ["O", 0.1722, 0.437, 0.5776], ["O", 0.8744, 0.5159, 0.2533], ["Ti", 0.0668, 0.5595, 0.2362], ["O", 0.9276, 0.7323, 0.2601], ["O", 0.1535, 0.7848, 0.8541], ["O", 0.9877, 0.9054, 0.3919], ["N", 0.6001, 0.9327, 0.5504], ["Ti", 0.867, 0.2022, 0.619], ["O", 0.8136, 0.3284, 0.7467], ["N", 0.3944, 0.8068, 0.3882], ["Al", 0.8528, 0.815, 0.3838], ["O", 0.6004, 0.7033, 0.699], ["O", 0.785, 0.7875, 0.0754], ["Ti", 0.8244, 0.8605, 0.9326], ["O", 0.0484, 0.3998, 0.1661], ["O", 0.9927, 0.6247, 0.0652], ["N", 0.395, 0.6301, 0.1592], ["Ti", 0.5171, 0.5867, 0.7831], ["O", 0.5302, 0.4048, 0.0904], ["O", 0.9214, 0.7334, 0.8396], ["Ti", 0.9434, 0.321, 0.8731], ["O", 0.2858, 0.3654, 0.0558]]}, "run_times": ["r²SCAN and HSE06 on the channel's crystal in our DFT code (4 atoms): 11 s on 16 vCPUs (Intel Xeon).", "melt, quench and vibrations of the glass with PET-MAD, 6 runs (112 atoms): 1,492 to 2,085 s each on 4 vCPUs (AMD EPYC, Intel Xeon).", "r²SCAN relaxation of the glass in our DFT code, 6 runs (112 atoms): 224 to 932 s each on 16 vCPUs (Intel Xeon).", "levels of the glass in our DFT code, once with HSE06 and twice with dielectric-dependent PBE0, 6 runs (112 atoms): 419 to 773 s each on 16 vCPUs (Intel Xeon).", "melt and quench of the insulator on the channel with PET-MAD, 10 runs (296 atoms): 1,299 to 1,741 s each on 16 vCPUs (AMD EPYC).", "r²SCAN relaxation of the stack in our DFT code, 10 runs (386 atoms): 446 to 1,219 s each on 16 vCPUs (Intel Xeon)."]}